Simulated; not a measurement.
{"reaction": "[Au(C₂O₄)(H₂O)₂]⁺ + 2 e⁻ ⇌ [Au(C₂O₄)(H₂O)]⁻ + H₂O", "what": "Reduction of Au(III) with 1 × oxalate, at a net charge of +1, to Au(I), with no proton", "ligand": {"name": "oxalate", "as_a_neutral_molecule": "C₂H₂O₄", "SMILES_without_its_movable_protons,_and_with_its_donors_numbered": "[O-:1]C(=[O:2])C([O-:3])=[O:4]"}, "about": "An equilibrium in water at 25 °C and infinite dilution, of the sort that decides what wet etches, cleans and polishes dissolve and keep in solution. A complex here has one central atom, and is given in its lowest form found, with whatever number of bound waters that has. Ions and ligands are crossed to fill series, so many of these species would really precipitate, polymerise or react further, or form too slowly to be seen, and none of that is considered.", "series": ["Reduction of M(III) with 1 × oxalate, at a net charge of +1, to M(I), with no proton", "Reduction of Au(III) with 1 × L, at a net charge of +1, to Au(I), with no proton", "Reduction of Au(III) with n × oxalate, at a net charge of +3 − 2n, to Au(I), with no proton", "Reduction of Au(III) with 1 × oxalate, at a net charge of q, to Au(I), with no proton"], "method": {"solvent": "There are two models of the water, both inside a continuum. The fuller one gives each solute 12 explicit outer waters, beyond any that are bound to its centre. The other has no outer waters. The continuum has no hydrogen bonds, and hydrates small or highly charged ions too weakly, so without outer waters a reaction that neutralises charge is often too favourable by many powers of ten.", "structures": "The learned potential OrbMol-v2, with a cheap continuum and corrections from DFT, searched the number of bound waters, the donors, the protons' places, the shape and the conformation. The lowest forms were then relaxed in B3LYP-D4 by PySCF, in C-PCM water with SMD's radii, with def2-SVP on H to F, def2-TZVP on heavier atoms (less the main groups' f functions), and diffuse functions on N, chalcogens and halogens. They were ranked by their free energy in ωB97M-V, the main method, less 8 kJ/mol for each bound water, which is our estimate of its gain from outer waters. The lowest was given outer waters, as were any close second and any likely form with one or two more bound waters, which may last only among outer ones. The lowest of those was then taken, by that method and the potential's vibrations, or by DFT's own where those were in doubt. It's used in every method. The model with no outer waters uses the form from which that cluster was begun, which needn't be its own lowest. Except under its clusters, a species is described below as it is with no outer waters.", "outer_waters": "The learned potential searched about 250 arrangements of the outer waters on that form, and B3LYP-D4 relaxed the whole of the likeliest cluster in which the solute keeps its protons and ligands. Its vibrations are from one-sided differences of DFT's forces, less the potential's estimate of their anharmonic error. A solute X has the chemical potential of X(H₂O)₁₂, less that of (H₂O)₁₂ at a twelfth of the liquid's concentration. One minimum so stands for the liquid's many arrangements. Bound waters may come off as it relaxes, which leaves more than 12 outer ones, and those further ones are subtracted at water's own chemical potential. The solute's conformation isn't searched again among the waters, so it may keep an inner hydrogen bond that they would really open. A free ligand, or an ion with only water's ligands, usually has the mean of two or three independent searches. Any CCSD(T) value with outer waters is ωB97M-V's, plus what CCSD(T) changes in the reaction without them, in which each proton is for this counted as H₃O⁺ less H₂O. There is none if a species has another form among the waters.", "free_energies": "All methods share the terms for nuclear motion: a rigid rotor with B3LYP-D4's unscaled harmonic vibrations, from differences of its forces, with Grimme's free-rotor entropy for modes under about 100 cm⁻¹. Small imaginary wavenumbers, which waters' nearly free turns often give, count as real. The terms include the spin's multiplicity and the symmetry number, which for a complex and its clusters is that of its donors on the nearest ideal polyhedron, halved if it's chiral and its ligand isn't. A linear complex has the whole molecule's, if that is larger. Other forms, conformers and orbital degeneracy aren't counted. Solutes are at 1 mol/L, and water is the pure liquid.", "energies": "Final energies are single points by PySCF, in the def2-TZVPD basis with density fitting, in SMD's continuum of water at 25 °C, with SMD18's radii for Br and I and at least 2 Å for each metal. Elements past Kr have def2's scalar-relativistic core potentials, and there is no other relativity, no spin–orbit coupling and no counterpoise correction. The second continuum is C-PCM, with 1.2 times the van der Waals radii (1.32 Å for H, and at least 2.4 Å for metals) and no surface tensions. The values in a vacuum are on the same structures. There most ions with two or more negative charges don't bind their last electrons, which only the basis holds in. CCSD(T) is a composite estimate of its basis limit in a vacuum, with ωB97M-V's solvation energy added: Hartree–Fock in quadruple zeta, MP2's correlation extrapolated from triple and quadruple zeta (both by PySCF), and Psi4's DLPNO-CCSD(T) less its local MP2 in triple zeta, with its normal cut-offs, but for a tight one on pairs and looser ones on triples. The bases are jun-cc-pV(n+d)Z for H, B to F and Al to Cl, cc-pwCVnZ for the d block, and aug-cc-pwCVnZ less its highest diffuse shell for the heavier p block, with core potentials from Cu on. The d block's outer cores and the heavier p block's d shells are correlated, and other cores are frozen. On 14 small reactions of ours, the local approximation was 0.014 eV (0.6% of their mean size) from canonical CCSD(T) on average, and at most 0.04 eV (3%), and bound every complex a little too weakly.", "water": "With outer waters, a water molecule's chemical potential is the step from (H₂O)₁₂ to (H₂O)₁₃, by the means of about 16 searches of each. Without them, it's that of one molecule in the continuum, at 55.34 mol/L.", "protons": "With outer waters, the proton's chemical potential is calculated, as the step from (H₂O)₁₂ to H⁺(H₂O)₁₂. Without them it isn't calculated: its hydration free energy is −1112.5 kJ/mol, which Tissandier and colleagues derived from measurements (as given by Kelly, Cramer and Truhlar, J. Phys. Chem. B 111, 408).", "electrons": "The electron is at the standard hydrogen electrode, with H₂ gas at 1 bar calculated in the same method.", "properties": "Charges, spins and Wiberg's bond orders are of ωB97M-V's orbitals in SMD, in intrinsic atomic orbitals that are built on the free atoms' Hartree–Fock orbitals. The frontier levels are that calculation's too, where the lowest empty one is often a diffuse state, and the dipole is about the centre of mass.", "tests": "Of 464 species that were searched again with twice the starts, 13 came out over 14 kJ/mol lower with outer waters, which is 2.5 powers of ten in a constant, and 13 as much higher. The largest fall was 25 kJ/mol. Of 925 searches of outer waters on ions that had several, 1 ended over 25 kJ/mol above their middle one, or the lower of two. Such a stray is left out, but wouldn't be noticed in a complex with a ligand, which nearly always has only one. In 189 reactions with no outer waters, ωB97M-V/def2-QZVPPD was 2.9 kJ/mol from the main method on average (4.2% of their free energies' mean size). In 189 reactions with no outer waters, ωB97M-V by Psi4 was 0.9 kJ/mol from the main method on average (1.3% of their free energies' mean size).", "runs": "The runs below include those on rival forms, whose warnings needn't apply to the forms that are used."}, "results": [{"model": "with 12 outer waters", "equation": "[Au(C₂O₄)(H₂O)₂]⁺ + 2 e⁻ ⇌ [Au(C₂O₄)(H₂O)]⁻ + H₂O", "known_error": "Against 76 potentials that were measured, or follow from measured constants, ωB97M-V's values with 12 outer waters were 0.20 V off on average (34% of their mean size), with a mean error of +0.12. The other methods' average misses were: PBE0-D3(BJ) 0.19, r²SCAN-D4 0.31, CCSD(T) 0.08 (on 12). Between like-charged cases that differ only in the ion or the ligand, the 104 changes were off by 35% of their measured mean size, and 96% of the 83 of 0.2 V or more had the right sign. Within one oxidation state, the 46 changes were off by 14% of their measured mean size, and 100% of the 35 of 0.2 V or more had the right sign. The check of ωB97M-V, whose marks were 0.3 V, 50% and 85%, was passed. Too few have this case's charges or this ion or this ligand to give an error for those.", "scatter": "Independent searches of one solute's outer waters scatter by about 6 kJ/mol, which here is a standard deviation of about 0.04 in the value.", "standard potential against the hydrogen electrode, in V": {"ωB97M-V": 1.21, "PBE0-D3(BJ)": 1.18, "r²SCAN-D4": 0.92, "CCSD(T)": 1.1}, "agreement": "The 4 methods agree in sign, and span 0.29, or 24% of ωB97M-V's value. They share the structures and the model of the water, whose errors aren't in that spread."}, {"model": "with no outer waters", "equation": "[Au(C₂O₄)(H₂O)₂]⁺ + 2 e⁻ ⇌ [Au(C₂O₄)(H₂O)]⁻ + H₂O", "known_error": "Against 76 potentials that were measured, or follow from measured constants, ωB97M-V's values with no outer waters were 0.47 V off on average (83% of their mean size), with a mean error of +0.43. The other methods' average misses were: PBE0-D3(BJ) 0.36, r²SCAN-D4 0.27, LC-ωPBE-D3(BJ) 0.44, CCSD(T) 0.29 (on 12). Between like-charged cases that differ only in the ion or the ligand, the 104 changes were off by 29% of their measured mean size, and 99% of the 83 of 0.2 V or more had the right sign. Within one oxidation state, the 46 changes were off by 18% of their measured mean size, and 100% of the 35 of 0.2 V or more had the right sign. The check of ωB97M-V, whose marks were 0.3 V, 50% and 85%, was missed. Too few have this case's charges or this ion or this ligand to give an error for those.", "standard potential against the hydrogen electrode, in V": {"ωB97M-V": 1.54, "PBE0-D3(BJ)": 1.33, "r²SCAN-D4": 1.1, "LC-ωPBE-D3(BJ)": 1.32, "CCSD(T)": 1.34}, "agreement": "The 5 methods agree in sign, and span 0.44, or 29% of ωB97M-V's value. They share the structures and the model of the water, whose errors aren't in that spread.", "in_another_continuum": {"ωB97M-V in C-PCM": 1.68}}], "free_energy's_parts_kJ_per_mol, with H₂ as the reductant": {"ωB97M-V energy in a vacuum": 1994.4, "ωB97M-V SMD solvation": 15.4, "the protons' cited hydration": -2225.1, "B3LYP-D4 nuclear motion, with spin and symmetry": -81.7, "total with no outer waters": -296.9, "ωB97M-V change to the model with outer waters": 64.1, "total with 12 outer waters": -232.9}, "species": [{"species": "[Au(C₂O₄)(H₂O)₂]⁺", "spin": "singlet", "spins_tried": ["singlet"], "coordination_number": 4, "shape": "square planar", "opposite_each_other": ["H₂O and carboxyl O of C₂O₄", "H₂O and carboxyl O of C₂O₄"], "bonds_to_the_centre": [{"donor": "carboxyl O of C₂O₄", "B3LYP-D4_lengths_Å": [1.976, 1.978], "ωB97M-V_bond_orders": [0.49, 0.49]}, {"donor": "H₂O", "B3LYP-D4_lengths_Å": [2.053, 2.056], "ωB97M-V_bond_orders": [0.32, 0.32]}], "ωB97M-V_charges_e": {"Au": 1.54, "C₂O₄": -1.07, "H₂O, on average": 0.26}, "most_positive_proton": {"on": "O", "ωB97M-V_charge_e": 0.471, "B3LYP-D4_bond_length_Å": 0.979}, "ωB97M-V_levels_eV": {"highest filled": -10.96, "lowest empty": -2.33}, "ωB97M-V_dipole_D": 22.59, "ωB97M-V_SMD_solvation_energy_kJ_per_mol": -466.2, "CCSD_T1_diagnostic": 0.022, "B3LYP-D4_zero_point_energy_kJ_per_mol": 206.1, "symmetry_number": 2, "searched": {"relaxations by the learned potential": 220, "constitutions ranked by DFT": 14, "forms that DFT began to relax": 9}, "other_forms": [{"form": "[Au(C₂HO₄)(OH)(H₂O)₂]⁺", "spin": "singlet", "shape": "square planar", "donors": {"carboxyl O of C₂HO₄": 1, "H₂O": 2, "OH": 1}, "the_ligands'_movable_protons_are_on": {"carboxyl O": 1}, "free_energy_above_it_with_no_outer_waters_kJ_per_mol": {"ωB97M-V": 14.1, "PBE0-D3(BJ)": 15.8, "r²SCAN-D4": 19.8, "LC-ωPBE-D3(BJ)": 17.0}}], "B3LYP-D4_harmonic_wavenumbers_cm⁻¹": "35i 66 88 91 158 189 192 218 296 343 395 458 469 477 603 605 702 727 803 821 886 890 910 1196 1332 1588 1596 1776 1808 3649 3653 3718 3721", "B3LYP-D4_atoms_Å": "Au 0.000 0.000 0.000; O 1.605 -0.686 -0.926; C 2.165 0.203 -1.727; O 3.153 -0.035 -2.376; C 1.451 1.578 -1.766; O 0.383 1.666 -0.995; O 1.843 2.493 -2.449; O -0.371 -1.783 0.948; O -1.647 0.840 0.900; H 0.420 -2.359 0.977; H -0.662 -1.663 1.875; H -1.546 0.904 1.871; H -2.461 0.318 0.743", "forms_compared_with_outer_waters": {"about": "Each is from its own search, and as DFT left it. Their free energies are by ωB97M-V and the learned potential's vibrations, and are unsure by about 10 kJ/mol. ", "forms": [{"form": "[Au(C₂O₄)(H₂O)₂]⁺", "spin": "singlet", "shape": "square planar", "donors": {"carboxyl O of C₂O₄": 2, "H₂O": 2}, "free_energy_kJ_per_mol": 0}, {"form": "[Au(C₂HO₄)(OH)(H₂O)₂]⁺", "spin": "singlet", "shape": "square planar", "donors": {"carboxyl O of C₂HO₄": 1, "H₂O": 2, "OH": 1}, "the_ligands'_movable_protons_are_on": {"carboxyl O": 1}, "free_energy_kJ_per_mol": 12}]}, "its_clusters_with_outer_waters": [{"hydrogen_bonds_given_to_the_outer_waters": 4, "hydrogen_bonds_taken_from_them": 2, "ωB97M-V_charge_on_them_e": 0.55, "B3LYP-D4_bonds_to_the_centre_Å": {"carboxyl O of C₂O₄": [1.986, 2.001], "H₂O": [2.006, 2.01]}, "ωB97M-V_chemical_potential_less_that_with_no_outer_waters_kJ_per_mol": -62.2}], "the_first_cluster's_B3LYP-D4_atoms_Å": "Au 0.000 0.000 0.000; O 1.811 -0.610 -0.543; C 2.369 0.147 -1.454; O 3.489 -0.055 -1.877; C 1.489 1.326 -1.955; O 0.312 1.416 -1.379; O 1.875 2.092 -2.811; O -0.214 -1.478 1.340; O -1.820 0.726 0.451; H 0.650 -2.078 1.406; H -0.519 -1.123 2.287; H -1.786 1.234 1.355; H -2.514 -0.031 0.556; O -1.747 1.910 2.696; H -2.677 1.964 3.033; H -1.377 2.827 2.669; O -4.333 1.673 3.488; H -4.689 2.109 4.277; H -4.944 1.911 2.737; O -5.936 2.232 1.401; H -5.641 3.013 0.909; H -5.898 1.486 0.748; O -2.003 -3.395 0.381; H -1.375 -2.762 0.796; H -2.313 -3.953 1.112; O 4.127 -2.448 0.169; H 4.857 -2.201 0.758; H 4.041 -1.698 -0.446; O 1.711 -3.088 1.407; H 1.336 -3.770 0.795; H 2.556 -2.795 0.988; O -3.589 -1.104 0.733; H -3.708 -1.152 1.718; H -3.191 -1.967 0.476; O -0.617 4.376 2.539; H -0.704 4.917 3.340; H -1.004 4.921 1.835; O -1.020 -0.606 3.548; H -1.098 0.362 3.383; H -1.963 -0.891 3.612; O -5.778 0.140 -0.350; H -6.555 -0.439 -0.318; H -5.032 -0.407 -0.006; O -3.749 -0.981 3.434; H -4.058 -0.047 3.559; H -4.343 -1.540 3.957; O 0.403 -4.763 -0.333; H -0.504 -4.417 -0.183; H 0.357 -5.701 -0.091"}, {"species": "[Au(C₂O₄)(H₂O)]⁻", "spin": "singlet", "coordination_number": 2, "shape": "linear", "opposite_each_other": ["H₂O and carboxyl O of C₂O₄"], "bonds_to_the_centre": [{"donor": "carboxyl O of C₂O₄", "B3LYP-D4_lengths_Å": [2.03], "ωB97M-V_bond_orders": [0.4]}, {"donor": "H₂O", "B3LYP-D4_lengths_Å": [2.091], "ωB97M-V_bond_orders": [0.28]}], "ωB97M-V_charges_e": {"Au": 0.54, "C₂O₄": -1.72, "H₂O": 0.18}, "most_positive_proton": {"on": "O", "ωB97M-V_charge_e": 0.453, "B3LYP-D4_bond_length_Å": 0.974}, "ωB97M-V_levels_eV": {"highest filled": -9.276, "lowest empty": 0.653}, "ωB97M-V_dipole_D": 30.15, "ωB97M-V_SMD_solvation_energy_kJ_per_mol": -420.0, "CCSD_T1_diagnostic": 0.0192, "B3LYP-D4_zero_point_energy_kJ_per_mol": 131.5, "symmetry_number": 1, "searched": {"relaxations by the learned potential": 220, "constitutions ranked by DFT": 15, "forms that DFT began to relax": 9}, "other_forms": [{"form": "[Au(C₂HO₄)(OH)]⁻", "spin": "singlet", "shape": "linear", "donors": {"carboxyl O of C₂HO₄": 1, "OH": 1}, "the_ligands'_movable_protons_are_on": {"carboxyl O": 1}, "free_energy_above_it_with_no_outer_waters_kJ_per_mol": {"ωB97M-V": 5.4, "PBE0-D3(BJ)": 1.3, "r²SCAN-D4": -3.0, "LC-ωPBE-D3(BJ)": 4.8}}], "B3LYP-D4_harmonic_wavenumbers_cm⁻¹": "22 28 58 77 157 160 166 291 361 418 542 579 745 757 814 834 913 1300 1453 1589 1599 1643 3711 3778", "B3LYP-D4_atoms_Å": "Au 0.000 0.000 0.000; O 0.648 -0.838 -2.964; C 0.100 -1.745 -2.331; O -0.278 -1.689 -1.092; C -0.200 -3.102 -3.002; O 0.714 -3.960 -2.948; O -1.322 -3.208 -3.554; O 0.259 1.713 1.171; H 0.825 1.553 1.947; H -0.583 2.054 1.524", "forms_compared_with_outer_waters": {"about": "Each is from its own search, and as DFT left it. Their free energies are by ωB97M-V and the learned potential's vibrations, and are unsure by about 10 kJ/mol. ", "forms": [{"form": "[Au(C₂O₄)(H₂O)]⁻", "spin": "singlet", "shape": "linear", "donors": {"carboxyl O of C₂O₄": 1, "H₂O": 1}, "free_energy_kJ_per_mol": 0}, {"form": "[Au(C₂HO₄)(OH)]⁻", "spin": "singlet", "shape": "linear", "donors": {"carboxyl O of C₂HO₄": 1, "OH": 1}, "the_ligands'_movable_protons_are_on": {"carboxyl O": 1}, "free_energy_kJ_per_mol": 11}]}, "its_clusters_with_outer_waters": [{"hydrogen_bonds_given_to_the_outer_waters": 2, "hydrogen_bonds_taken_from_them": 5, "ωB97M-V_charge_on_them_e": -0.1, "B3LYP-D4_bonds_to_the_centre_Å": {"carboxyl O of C₂O₄": [2.039], "H₂O": [2.057]}, "ωB97M-V_chemical_potential_less_that_with_no_outer_waters_kJ_per_mol": -21.3}], "the_first_cluster's_B3LYP-D4_atoms_Å": "Au 0.000 0.000 0.000; O 0.647 -1.272 -2.839; C 0.120 -2.072 -2.058; O -0.240 -1.840 -0.845; C -0.146 -3.516 -2.524; O 0.610 -4.408 -2.063; O -1.076 -3.680 -3.353; O 0.173 1.832 0.918; H 1.148 2.079 1.041; H -0.245 1.815 1.827; O 3.847 0.166 0.264; H 3.437 -0.622 0.695; H 3.600 0.078 -0.691; O 2.678 -2.096 1.358; H 2.730 -2.718 0.583; H 1.736 -1.879 1.439; O 3.478 -3.758 -5.066; H 2.871 -4.500 -4.802; H 4.163 -4.173 -5.612; O 3.191 -0.152 -2.382; H 2.250 -0.412 -2.466; H 3.680 -0.982 -2.586; O -1.832 -1.814 -5.211; H -2.798 -1.740 -5.179; H -1.597 -2.426 -4.471; O -0.681 -5.425 -5.498; H -0.905 -4.896 -4.699; H -0.729 -4.766 -6.228; O 2.942 -3.781 -0.747; H 3.492 -3.371 -1.452; H 2.086 -3.992 -1.189; O 1.786 -5.722 -4.259; H 1.437 -5.366 -3.412; H 0.991 -5.692 -4.843; O 4.406 -2.597 -2.808; H 5.371 -2.679 -2.773; H 4.125 -3.036 -3.656; O -0.897 -3.310 -7.329; H -1.283 -2.720 -6.634; H -1.603 -3.420 -7.984; O -1.006 1.766 3.302; H -0.760 2.516 3.868; H -0.742 0.980 3.808; O 2.701 2.416 1.124; H 2.988 2.567 2.038; H 3.160 1.573 0.836"}], "run_times": ["a search by a learned potential (OrbMol-v2, with a cheap continuum), with single points and forces by B3LYP-D4 in C-PCM water in PySCF, 2 runs (13 to 19 atoms): 172 to 173 s each on 16 vCPUs (AMD EPYC, Intel Xeon).", "relaxation of the likeliest forms by B3LYP-D4 in C-PCM water, in PySCF, 2 runs (13 to 16 atoms): 366 to 558 s each on 8 vCPUs (AMD EPYC, Intel Xeon).", "a search by a learned potential (OrbMol-v2, with a cheap continuum), with single points by B3LYP-D4 in C-PCM water in PySCF (3 atoms): 18 s on 8 vCPUs (AMD EPYC).", "relaxation of the likeliest forms by B3LYP-D4 in C-PCM water, in PySCF (3 atoms): 17 s on 4 vCPUs (AMD EPYC).", "vibrations by B3LYP-D4 in C-PCM water, in PySCF, 4 runs (2 to 10 atoms): 5 to 255 s each on 4 vCPUs (AMD EPYC).", "def2-TZVPD single points in PySCF, in four functionals in SMD water, and in ωB97M-V also in C-PCM and a vacuum, 9 runs (2 to 16 atoms): 5 to 536 s each on 4 vCPUs (AMD EPYC, Intel Xeon).", "vibrations by B3LYP-D4 in C-PCM water, in PySCF, 2 runs (13 to 16 atoms): 257 to 347 s each on 16 vCPUs (AMD EPYC).", "a search of outer waters by a learned potential (OrbMol-v2, with a cheap continuum), 4 runs (46 to 52 atoms): 571 to 1,111 s each on 32 vCPUs (AMD EPYC, Intel Xeon).", "relaxation with outer waters by B3LYP-D4 in C-PCM water, in PySCF, 4 runs (46 to 52 atoms): 439 to 1,179 s each on 16 vCPUs (AMD EPYC, Intel Xeon).", "def2-TZVPD single points in PySCF, in three functionals in SMD water, 3 runs (46 to 49 atoms): 1,000 to 1,675 s each on 16 vCPUs (AMD EPYC, Intel Xeon).", "def2-TZVPD single points in PySCF, in three functionals in SMD water (52 atoms): 1,071 s on 32 vCPUs (Intel Xeon).", "vibrations with outer waters by B3LYP-D4 in C-PCM water, in PySCF, 4 runs (46 to 49 atoms): 1,399 to 2,023 s each on 32 vCPUs (AMD EPYC, Intel Xeon).", "a search for forms with more bound waters by a learned potential (OrbMol-v2, with a cheap continuum), with single points by B3LYP-D4 in C-PCM water in PySCF (13 atoms): 40 s on 8 vCPUs (AMD EPYC).", "relaxation by B3LYP-D4 in C-PCM water, in PySCF (2 atoms): 17 s on 4 vCPUs (AMD EPYC)."]}